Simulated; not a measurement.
{"formula": "MgAl2S4", "space_group": "R-3m", "property": "point defect", "of": {"defect": "interstitial S"}, "method": {"name": "HSE06 supercell at one k-point, with the atoms held where r²SCAN+rVV10 left them after a search in PBEsol, and corrected for its size", "program": "VASP 6.6.1, with our DFT code for the band gap and the permittivities, and pydefect 0.10.1 for the correction"}, "notes": ["Charges from 0 to −2 were calculated, in a supercell of 49 atoms whose images lie 9.8 Å apart. There, at one mean-value k-point, away from Γ, VASP relaxed eleven defect structures with PBEsol, and then, with r²SCAN+rVV10, the best at each charge that the defect held. A relaxation stops, often at its first step in the second functional, once it is predicted to gain under 4 meV more in the first or 8 meV in the second, and that gain is counted. One that runs out of steps may have up to 50 meV left. The size correction (after Kumagai and Oba) uses a static permittivity of 5.8 to 8.6 by axis.", "Only its likeliest places were calculated, so a lower one may have been missed. Only the nearest neighbours are listed, so longer bonds may be left out.", "The remaining notes are on the crystal's structure and ground state.", "The gap in r²SCAN+rVV10 is typically 20 to 30% too narrow, by our tests."], "caution": "Some of these results are doubtful; see the notes after them.", "values": {"host_band_gap_eV": 2.98, "stable_charges": [0, -2], "further_charges_may_be_stable": true, "transition_levels": [{"charges": "0/-2", "above_valence_band_eV": 1.88, "below_conduction_band_eV": 1.1}]}, "structure": {"cell": {"a": 3.685, "c": 36.643}, "sites": [["Mg", "3a", 0, 0, 0], ["Al", "6c", 0, 0, 0.2369], ["S", "6c", 0, 0, 0.1224], ["S", "6c", 0, 0, 0.2957]], "relaxed_in": "r²SCAN+rVV10", "starting_structure": "a calculated one from the Materials Project"}, "ground_state": {"method": "r²SCAN+rVV10", "program": "our DFT code", "energy_above_hull_meV_per_atom": 38, "magnetic_order": "none"}, "notes_on_the_results": {"notes": ["VASP then ran HSE06 on three of the defect's structures and on the perfect cell, with the atoms held. Those are the states that were stable in r²SCAN or might become so, and the hybrid hasn't tested any other charge. The valence-band top is the perfect cell's highest level, moved by r²SCAN's step from its k-point to the true top, and the gap of 3.0 eV is HSE06's by our DFT code.", "As the Fermi level rises through the gap, the defect's charge goes from 0 to −2. (0/−2) lies 1.88 eV above the valence-band top and 1.10 eV below the conduction-band bottom. It takes more than one electron at once (negative U), and there the charge −1 lies 0.59 eV higher. No positive state was found to be stable in the gap.", "Counting from the valence-band top, the study from r²SCAN+rVV10's energies, in the same gap, has (0/−2) at 1.88 eV.", "At a charge of −2, it has 3 Al at 2.30 Å and 3 S at 2.76 Å. At a charge of 0, it has 1 S at 2.06 Å and 2 Al at 2.25 to 2.49 Å, and one S atom has moved 1.2 Å away from it.", "No run was made at a positive charge, since the search stops where PBEsol shows no level of the defect's own for more holes, so such a state isn't ruled out.", "HSE06 often makes so wide a gap too narrow, by a few tenths of an eV or, in the widest, by over 2 eV, so levels may lie further from one edge or both than is given, and one just inside the true gap may be missed.", "The remaining notes are on the crystal's structure and ground state.", "The crystal lies 38 meV per atom above another structure of this formula, a measured one (COD 1536643) in space group Pnma."], "on_the_method": {"known_error": "This sort of defect wasn't checked systematically, but donors' levels deeper than 0.1 eV were 0.3 eV from measured ones on average, and anion vacancies' 0.5 eV."}}, "run_times": {"this_property": ["Our DFT code, r²SCAN single point, 2 runs (7 atoms): 4 s (100 k-points) and 5 s (256 k-points) on 4 vCPUs (AMD EPYC).", "Our DFT code, r²SCAN single point with band energies, 2 runs (7 atoms, 100 k-points): 4 s (bands at 19 k-points) and 5 s (bands at 59 k-points) on 4 vCPUs (AMD EPYC).", "Our DFT code, HSE06 single point with band energies (7 atoms, 100 k-points, bands at 2 k-points): 28 s on 16 vCPUs (AMD EPYC).", "Our DFT code, r²SCAN single point with band energies (7 atoms, 128 k-points, bands at 4 k-points): 8 s on 4 vCPUs (AMD EPYC).", "Our DFT code, r²SCAN DFPT Γ-point phonons, permittivity and Born charges with their ground state (7 atoms, 121 k-points, further k-points of its own for the field's response): 15 s on 16 vCPUs (AMD EPYC).", "pydefect, finite-size charge corrections, 8 runs: 2 s each on 4 vCPUs (AMD EPYC), summing to 16 s.", "Its runs, timed or not, include those on the perfect crystal, and the semilocal search for the defect's structures."]}}